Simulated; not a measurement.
{"formula": "Cu2HgSnSe4", "space_group": "Pmn2_1", "property": "lattice thermal conductivity", "of": {"temperature_K": 300}, "method": {"name": "the phonons' Boltzmann equation with three-phonon, four-phonon and isotope scattering but none by electrons, and wave-like tunnelling between branches, on forces from r²SCAN+rVV10", "program": "The DFT code, phono3py 4.13 and FourPhonon 1.3, with our own scripts for the force constants", "known_error": "In our test of r²SCAN near 300 K on 7 crystals with such strongly damped phonons, it was typically a factor of 1.4 from the measured value, and mostly too low. None of those was a metal or a magnet, or held hydrogen."}, "notes": ["The crystal is taken as perfectly ordered, and any mixing of its elements on one kind of site, as in a solid solution, would usually lower the conductivity, and greatly if their masses differ widely.", "The conductivity is a mean over directions, for the perfect lattice as it is at 0 K, whether or not that survives to this temperature.", "The force constants were fitted to the forces in 86 randomly displaced supercells, without the long-range forces of Born charges, which need a gap.", "The strongest bonds set the cubic forces' share, which says little of a loosely held atom.", "The carriers' medians are weighted by the heat that each mode carries, and that of the free path needn't be the product of the other two. These medians follow whichever modes still carry the heat, so more scattering can raise them.", "Branches are counted from the lowest at each wavevector.", "The phonons' mesh has 441 wavevectors, and a listed mode's share of the heat is that of all its equivalent wavevectors together. The modes nearest Γ also stand for the longer waves that the mesh misses, so their shares, and those of the lowest frequencies, depend on the mesh. The four-phonon rates are sampled at random, so the lifetime and share of a mode that is scattered mostly that way can be far off.", "Tunnelling between branches is in the conductivity, and is left out of the shares of the heat and of the medians.", "An element's sites are numbered in the order in which the structure lists them.", "The heat capacity and the diffusivity too are the vibrations' alone.", "The supercells' electrons are smeared by 0.2 eV, which weakens any anomaly that comes from the Fermi surface.", "Wavevectors q are in the reciprocal axes of the conventional cell.", "The values leave out spin–orbit coupling.", "The remaining notes are on the crystal's structure and ground state.", "r²SCAN+rVV10 puts Cu's and Ag's filled d levels too high, so such a compound's gap is typically 0.6 to 1.1 eV too narrow, and can close."], "caution": "Some of these results are doubtful; see the notes after them.", "values": {"conductivity_W_per_m_K": 1.7, "conductivity_by_axis_W_per_m_K": {"a": 1.8, "b": 1.5, "c": 1.7}, "isotopically_pure_conductivity_W_per_m_K": 1.7, "conductivity_in_100_nm_grains_W_per_m_K": 1.0, "conductivity_by_axis_within_one_100_nm_grain_W_per_m_K": {"a": 1.2, "b": 0.8, "c": 1.0}, "frequency_below_which_heat_is_carried_in_100_nm_grains_cm-1": {"50%": 34, "90%": 94}, "percent_of_heat_by_the_lowest_three_branches_in_100_nm_grains": 47, "lattice_thermal_diffusivity_mm2_per_s": 1.0, "isochoric_heat_capacity_MJ_per_m3_K": 1.64, "heat_carriers": {"median_free_path_nm": 85, "median_speed_km_per_s": 1.6, "median_lifetime_ps": 42, "percent_of_heat_capacity_that_carries_half_the_heat": 0.32}, "frequency_below_which_heat_is_carried_cm-1": {"50%": 22, "90%": 84}, "percent_of_heat_by_frequency_cm-1": {"0 to 10": 13, "10 to 20": 31, "20 to 30": 23, "30 to 40": 4, "40 to 50": 5, "50 to 60": 5, "60 to 70": 2, "70 to 80": 5, "80 to 90": 5, "90 to 100": 4, "over 100": 4}, "percent_of_heat_by_branch": {"1": 30, "2": 27, "3": 10, "4": 2, "5": 0, "6": 0, "7 to 48": 29}, "modes_that_carry_the_most_heat": [{"branch": 3, "at": "q = (0, 1/7, 0)", "equivalent_wavevectors": 2, "frequency_cm-1": 24, "speed_km_per_s": 3.3, "lifetime_ps": 60, "percent_of_heat": 4.3}, {"branch": 1, "at": "q = (1/7, 0, 0)", "equivalent_wavevectors": 2, "frequency_cm-1": 9, "speed_km_per_s": 1.6, "lifetime_ps": 290, "percent_of_heat": 3.9}, {"branch": 1, "at": "q = (0, 1/7, 0)", "equivalent_wavevectors": 2, "frequency_cm-1": 10, "speed_km_per_s": 1.5, "lifetime_ps": 240, "percent_of_heat": 3.6}, {"branch": 1, "at": "q = (0, 0, 1/9)", "equivalent_wavevectors": 2, "frequency_cm-1": 9, "speed_km_per_s": 1.5, "lifetime_ps": 310, "percent_of_heat": 3.5}, {"branch": 2, "at": "q = (1/7, 1/7, 1/9)", "equivalent_wavevectors": 8, "frequency_cm-1": 20, "speed_km_per_s": 1.7, "lifetime_ps": 60, "percent_of_heat": 3.2}, {"branch": 2, "at": "q = (0, 1/7, 1/9)", "equivalent_wavevectors": 4, "frequency_cm-1": 17, "speed_km_per_s": 1.8, "lifetime_ps": 92, "percent_of_heat": 3.1}, {"branch": 1, "at": "q = (1/7, 0, 1/9)", "equivalent_wavevectors": 4, "frequency_cm-1": 13, "speed_km_per_s": 1.6, "lifetime_ps": 130, "percent_of_heat": 3.1}, {"branch": 1, "at": "q = (1/7, 1/7, 0)", "equivalent_wavevectors": 4, "frequency_cm-1": 14, "speed_km_per_s": 1.5, "lifetime_ps": 130, "percent_of_heat": 2.9}], "heat_capacity_weighted_anharmonic_linewidth_percent_of_frequency": 4.8, "cubic_forces_at_classical_thermal_displacements_percent_of_harmonic": 24, "four_phonon_percent_of_heat_carrying_phonons_scattering": 23, "tunnelling_percent_of_conductivity": 7}, "structure": {"cell": {"a": 8.212, "b": 7.027, "c": 6.734}, "sites": [["Cu", "4b", 0.2496, 0.1656, 0], ["Hg", "2a", 0, 0.3434, 0.4963], ["Sn", "2a", 0, 0.6696, 0.0016], ["Se", "2a", 0, 0.3152, 0.1011], ["Se", "2a", 0, 0.7033, 0.6192], ["Se", "4b", 0.2453, 0.8516, 0.1437]], "relaxed_in": "r²SCAN+rVV10", "starting_structure": "a calculated one from the Open Quantum Materials Database"}, "ground_state": {"method": "r²SCAN+rVV10", "program": "dft", "energy_above_hull_meV_per_atom": 12, "magnetic_order": "none"}, "notes_on_the_results": {"notes": ["In r²SCAN+rVV10 the crystal has no gap, or one of under 0.1 eV. Heat that electrons carry, which is most of a good metal's, is left out, and so is their scattering of phonons. In our test, InAs, InSb and black phosphorus, whose calculated gaps are under 0.1 eV, came within 13% of their measured conductivities. Cu, TiC and θ-TaN came within 15% of the lattice's part in published calculations that have that scattering, but W was 4 times as high. Al was about 2 to 3.5 times as high as published even without it. TiN, HfN, TaC and NbC, which were checked for their high values, were 4 to 9 times as high as published lattice parts.", "The conductivity would be 36% higher without four-phonon scattering, and unchanged in the relaxation-time approximation.", "Our own correction for the longest sound waves, which phono3py's mesh samples poorly, gives 18% of the conductivity.", "The grains' walls are taken to scatter every phonon. The conductivity in grains includes 0.11 W/(m K) of tunnelling, which was calculated again with the walls' scattering added to the modes' widths. The values by axis within one grain include tunnelling.", "Tunnelling isn't calculated again for the mean values without four-phonon scattering and with one isotope of each element, but is held at 0.11 W/(m K).", "By the fitted force constants, the lowest optical mode at Γ is 25 cm⁻¹, moving the atoms mostly along a, with 68% of its kinetic energy on Hg, 20% on Se (20% on Se3) and 12% on Sn; and the lowest mode of the waves that double the cell, at q = (0, 1/2, 0), is 23 cm⁻¹, moving the atoms mostly along a, with 52% of its kinetic energy on Hg, 29% on Se (16% on Se3) and 13% on Cu. Under 40 cm⁻¹ the fit can be off by tens of cm⁻¹, and can hide a weak instability. A mode can be low because its atoms are heavy, so these shares needn't show which atom is held most loosely.", "At 300 K its phonons are strongly damped. Heat then also shifts their frequencies, which is left out, and can change the value by a third or more.", "A separate calculation of its harmonic spectrum, by frozen waves, found no imaginary mode at its own wavevectors.", "The remaining notes are on the crystal's structure and ground state.", "Another structure of this formula, a measured one (COD 1531986) in space group I-42m, lies 6 meV per atom below the crystal."]}, "run_times": {"this_property": ["Drawing of randomly displaced supercells: 2 s on 4 vCPUs (AMD EPYC).", "r²SCAN+rVV10 single point, 90 runs: from 39 s (48 atoms, 18 k-points) to 4.7 min (80 atoms, 36 k-points) on 16 vCPUs (Intel Xeon), summing to 2.8 h.", "phono3py and FourPhonon, phonon Boltzmann transport with three-phonon scattering and randomly sampled four-phonon processes, after a fit of force constants to given forces (16 atoms, 441 three-phonon q-points): 2.9 min on 16 vCPUs (AMD EPYC).", "Together these used 45 vCPU-hours."]}}